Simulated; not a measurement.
{"formula": "La6NiAu2", "space_group": "P2_1/c", "property": "Mössbauer parameters", "of": {"nucleus": "197Au"}, "method": {"name": "r²SCAN", "program": "dft", "known_error": "Those of linear gold(I) were 11 to 38% too small, and those of square-planar gold(III) up to 1.9 mm/s off, most of all where the measured one is near zero. These runs use the DFT code's usual PAW data, as the ground state did."}, "notes": ["The hyperfine field rests on the calculated magnetic order, leaves out its orbital and dipolar parts, which can be as large, and isn't given as a value. It has hardly been tested at this nucleus, and may be several times off.", "Spin–orbit coupling is left out, which can move the gradients at and beside Au. In our tests it moved some heavy elements' by next to nothing, and Bi's in Bi₂Se₃ by over half.", "The gradients are those of the magnetic state, whose order, uneven filling of the orbitals or slight distortion can give a site a gradient or an asymmetry that the structure's symmetry forbids.", "The line was fitted to shifts from −1.47 to +2.45 mm/s, so one outside that range may be further off."], "caution": "The crystal's structure or ground state is in some doubt; see the notes after the results.", "values": {"sites": {"Au": {"isomer_shift_mm_per_s": null, "quadrupole_splitting_mm_per_s": 1.78, "Vzz_1e21_V_per_m2": 15.9, "asymmetry": 0.6, "Vzz_axis": "at 44° to its shortest bond (to La)", "contact_hyperfine_field_T": null}}}, "structure": {"cell": {"a": 7.079, "b": 7.489, "c": 12.393, "beta": 120.06}, "sites": [["La", "4e", 0.119, 0.0242, 0.2581], ["La", "4e", 0.2439, 0.6806, 0.0678], ["La", "4e", 0.3655, 0.1873, 0.0608], ["Ni", "2a", 0, 0, 0], ["Au", "4e", 0.322, 0.1047, 0.7705]], "relaxed_in": "r²SCAN", "starting_structure": "a calculated one from the Alexandria database"}, "ground_state": {"method": "r²SCAN", "program": "dft", "energy_above_hull_meV_per_atom": 43, "magnetic_order": "ferromagnetic", "kind_of_order_is_decided_in_this_method": false}, "notes_on_the_results": {"notes": ["The parameters are for atoms at rest. Velocities are for the γ ray of 77.3 keV. The splitting has the sign of eQVzz, for the ground level's tabulated quadrupole moment Q of +547 mb (Stone, IAEA, INDC(NDS)-0833, 2021).", "At Au the isomer shift comes out as +7.65 mm/s.", "At Au the calculation gives a contact hyperfine field of +12.8 T, counted as positive along the crystal's net spin moment.", "The isomer shift is against a source in Pt, from the density at the nucleus by a straight line that is fitted to the measured shifts of 12 sites. It misses those by nearly a fifth of their range, so the shift isn't given as a value.", "The remaining notes are on the crystal's structure and ground state.", "The magnetic order is undecided, since the lowest states are too close to rank with confidence. DFT often gives a metal weak moments that the real one lacks, so this one's may not be real."]}, "run_times": {"this_property": ["r²SCAN single point with electric field gradients (18 atoms, 336 k-points, spin-polarised): 7.4 min on 16 vCPUs (Intel Xeon).", "r²SCAN single point with electric field gradients on a coarser k-mesh as a check (18 atoms, 168 k-points, spin-polarised): 8.8 min on 16 vCPUs (Intel Xeon).", "Together these used 4.3 vCPU-hours."]}}